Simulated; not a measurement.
{"formula": "CdFe2I2Br6", "space_group": "P-3", "property": "orbital make-up of the electronic states", "method": {"name": "r²SCAN+U+rVV10 (U = 2.5 eV on Fe), with Löwdin's projections of the states", "program": "our DFT code", "known_error": "In our tests on eleven compounds of Cr to Ni, VASP's U, which acts on other orbitals than our DFT code's, gave the d states 1 to 9 points more of the valence edge, in one made the lowest empty state another band's, and moved the d states' centre up by up to 0.4 eV and the anion's p down by up to 0.6 in the five where those were compared, while another choice of orbitals often changes a share by 10 to 60% of itself."}, "notes": ["Our DFT code projects the states on free atoms' orbitals, made orthogonal by Löwdin's method, and our own script averages over energy, so counts and shares are approximate.", "A shell's centre is the mean energy of the middle 80% of its filled states, over all its element's atoms, and its marks are the means around their 10% and 90% points. Its count includes its share of the bonds, so a formally empty shell has one too.", "In our tests against measurement (in arXiv:1505.05245 and arXiv:2007.11150), r²SCAN put the d states of Zn and Cd 1.6 to 3.2 eV too high.", "Energies are from the valence-band top, and states are counted down to −12 eV, or −17 for Cd 4d, I 5p and Br 4p. A shell may have gaps between its marks, so its centre is a mean and needn't be a level. Weight in a distant band can pull a mark far out, and the centre too.", "The U lowers the filled states of the shell that it acts on and raises the empty ones, so these figures depend on its size.", "The shares of the highest filled and the lowest empty state are means over any states that are degenerate with them. Those within 0.3 eV can differ, since a flatter band nearby can outweigh that state.", "The rest of the states lies in shells that aren't named, such as most elements' outer s, or in no orbital, as between the atoms. Most metals' empty p shells aren't projected on, so their neighbours' counts and shares take in part of that weight.", "These states are calculated without spin–orbit coupling, which would split Br 4p and I 5p.", "The remaining notes are on the crystal's structure and ground state.", "In our tests on five chlorides and bromides, the gap in r²SCAN with a U was up to 1.5 eV too narrow.", "r²SCAN+U+rVV10 can choose the wrong magnetic order, or give one to a crystal that really has none."], "structure": {"cell": {"a": 6.735, "c": 9.867}, "sites": [["Cd", "1a", 0, 0, 0], ["Fe", "2d", "1/3", "2/3", 0.2372], ["I", "2d", "1/3", "2/3", 0.4885], ["Br", "6g", -0.0093, 0.3311, 0.1636]], "relaxed_in": "r²SCAN+U+rVV10 (U = 2.5 eV on Fe)", "starting_structure": "a calculated one from the Alexandria database"}, "values": {"filled_shells": {"Cd 4d": {"electrons_per_atom": 10.0, "centre_eV": -8.15, "lower_mark_eV": -8.3, "upper_mark_eV": -8.0}, "Fe 3d": {"electrons_per_atom": 6.0, "centre_eV": -5.84, "lower_mark_eV": -6.7, "upper_mark_eV": -1.7}, "I 5p": {"electrons_per_atom": 5.3, "centre_eV": -1.33, "lower_mark_eV": -3.0, "upper_mark_eV": -0.2}, "Br 4p": {"electrons_per_atom": 5.5, "centre_eV": -2.38, "lower_mark_eV": -4.3, "upper_mark_eV": -1.2}}, "shares_within_0.3_eV_of_the_valence_band_top_percent": {"I 5p": 77, "Fe 3d": 13, "Br 4p": 8, "the rest": 1}, "shares_within_0.3_eV_of_the_conduction_band_bottom_percent": {"Fe 3d": 72, "I 5p": 13, "Br 4p": 11, "the rest": 4}, "shares_of_the_highest_filled_state_percent": {"I 5p": 76, "Fe 3d": 16, "Br 4p": 7, "the rest": 1}, "shares_of_the_lowest_empty_state_percent": {"Fe 3d": 71, "Br 4p": 12, "I 5p": 12, "the rest": 4}}, "ground_state": {"method": "r²SCAN+U+rVV10", "program": "our DFT code", "energy_above_hull_meV_per_atom": 150, "magnetic_order": "antiferromagnetic"}, "run_times": {"this_property": ["Our DFT code, r²SCAN+U+rVV10 single point with density of states (11 atoms, 75 k-points, 600-point k-mesh for the density of states, spin-polarised): 48 s on 16 vCPUs (AMD EPYC)."]}}